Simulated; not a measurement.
{"formula": "SmFeO3", "space_group": "Pnma", "property": "relaxed structure and ground state", "method": {"name": "revPBE+D3", "program": "our DFT code", "in_general": "The crystal is relaxed with density functional theory in our DFT code, a plane-wave PAW code, using revPBE+D3, with spin. That is revPBE, a GGA functional, with the D3(BJ) correction for dispersion forces. DFT starts from a learned potential's guess (PET-MAD or PET-OMat) where that lies near the starting structure, and from the starting structure too where the guess goes far. A few collinear magnetic orders are tried wherever a moment survives, and the relaxation keeps the starting symmetry unless such an order lowers it. All this is at 0 K, for perfectly ordered crystals, without zero-point energy, spin–orbit coupling or a Hubbard U.", "caveats": ["Sm's empty 4f level may really lie below the conduction band, and narrow the gap.", "Holding 4f in the core can leave false steps in formation energy against La and Lu, which keep it in the valence. We haven't measured them in revPBE+D3. A frozen 4f shell overstates the lanthanides' contraction. In our r²SCAN tests against measured cells, insulators' volumes were typically 2% too large with Pr or Nd and 1 to 2% too small with Dy to Tm, against 0.5% too large with Y, La or Lu.", "Our PAW files hold the 4f electrons of Sm in the core, as those of a trivalent ion, so its 4f moments and levels are left out unless a method treats that shell by name."]}, "notes": ["Sm is calculated as trivalent, with its 4f electrons held in the core, so their moment and levels are left out. Its PAW file is pslibrary's, regenerated by Quantum ESPRESSO 7.5's atomic code with an added f projector that was set by agreement with VASP."], "structure": {"cell": {"a": 5.667, "b": 7.695, "c": 5.366}, "sites": [["Sm", "4c", 0.0656, 0.25, 0.5171], ["Fe", "4a", 0, 0, 0], ["O", "4c", 0.47, 0.25, 0.4009], ["O", "8d", 0.1988, 0.5515, 0.3021]], "relaxed_in": "revPBE+D3", "starting_structure": "a measured one from the Crystallography Open Database", "before_relaxation": {"space_group": "Pnma", "cell": {"a": 5.592, "b": 7.706, "c": 5.398}, "sites": [["Sm", "4c", 0.0555, 0.25, 0.5147], ["Fe", "4a", 0, 0, 0], ["O", "4c", 0.474, 0.25, 0.408], ["O", "8d", 0.199, 0.545, 0.303]]}}, "values": {"volume_Å3_per_atom": 11.7, "density_g_per_cm3": 7.22, "formation_energy_eV_per_atom": -2.371, "band_gap_eV": 0.67, "least_direct_gap_eV": 0.67, "magnetic_order_without_4f_moments": "antiferromagnetic", "net_spin_moment_without_4f_moments_μB_per_formula_unit": 0.0, "largest_atomic_spin_moment_without_4f_moments_μB": 3.56}, "measured": ["Measured at an unlisted temperature: a = 5.592 Å, b = 7.706 Å and c = 5.398 Å (Sangaletti et al., Journal of the European Ceramic Society 21, 719, 2001; COD 1526441). The relaxed volume is 0.6% larger. In the measured cell, the relaxed fractional coordinates put every atom within 0.06 Å of its measured place."], "notes_on_the_results": {"notes": ["Relaxed SmFeO₃: space group Pnma, 20 atoms in the primitive cell, 11.70 Å³ per atom, 7.22 g/cm³", "Neighbours: Sm has 8 O at 2.31 to 2.70 Å [1 more O at 3.17 Å]. Fe has 6 O (2 at 2.00, 2 at 2.01 and 2 at 2.05 Å) [FeO₆ octahedron]. O1 has 2 Fe at 2.00 Å (148° apart) and 2 Sm at 2.31 and 2.37 Å. O2 has 2 Fe at 2.01 and 2.05 Å (148° apart) and 3 Sm (1 at 2.35, 1 at 2.54 and 1 at 2.70 Å). The shortest Sm–Fe distance is 3.13 Å, Sm–Sm 3.78 Å and Fe–Fe 3.85 Å.", "Formation energy: −2.371 eV per atom, from rhombohedral Sm (space group R-3m), ferromagnetic bcc Fe (space group Im-3m) and O₂ molecules.", "Holding 4f in the core can leave false steps in formation energy against La and Lu, which keep it in the valence. We haven't measured them in revPBE+D3. A frozen 4f shell overstates the lanthanides' contraction. In our r²SCAN tests against measured cells, insulators' volumes were typically 2% too large with Pr or Nd and 1 to 2% too small with Dy to Tm, against 0.5% too large with Y, La or Lu. Sm's empty 4f level may really lie below the conduction band, and narrow the gap.", "Magnetism: antiferromagnetic, with no net moment. Spins are opposed in all of the Fe–Fe pairs at 3.85 Å and in all at 3.90 Å. The spins form alternating (110) layers, 2.3 Å apart. The pairs that O bridges at over 140° are Fe–O–Fe at 3.85 Å (148°) and 3.90 Å (148°), all opposed. The moments within atomic spheres, whose radii are about 0.4 of each atom's shortest bond and so grow with it, are Fe ±3.56 μB. Sm's 4f moment is left out, since its 4f electrons are held in the core.", "This is the lowest state found from 30 collinear starts. On one structure close to the final one, rougher runs with fewer k-points give the states these energies in meV per Fe, by the share of Fe–Fe pairs that are opposed: this order (all at 3.85 Å and all at 3.90 Å), −231; none at 3.85 Å and all at 3.90 Å, −131; half at 3.85 Å and half at 3.90 Å, −76; none at 3.85 Å and half at 3.90 Å, −61; parallel, 0. With each relaxed and with the full k-points, this state lies 186 meV per Fe below parallel spins. The list leaves out further states, from −49 up. In the list, the states at −131, −61 and 0 are metals.", "Band gap (revPBE+D3): 0.67 eV, direct, at the zone-boundary point k = (0, 0.5, 0.5). Here k is in the reciprocal axes of the conventional cell."]}, "run_times": {"this_calculation": ["Our DFT code, revPBE+D3 single point, 21 runs (20 atoms): from 13 s (36 k-points, spin-polarised) to 59 s (90 k-points, spin-polarised, light settings) on 4 vCPUs, summing to 12 min.", "Our DFT code, revPBE+D3 single point, 19 runs (spin-polarised): from 13 s (40 atoms, 48 k-points, light settings) to 73 s (40 atoms, 50 k-points, light settings) on 16 vCPUs, summing to 11 min.", "Our DFT code, revPBE+D3 relaxation, 5 runs (20 atoms, spin-polarised): from 82 s (90 k-points, 8 steps) to 2.6 min (180 k-points, 13 steps) on 16 vCPUs, summing to 10 min.", "Our DFT code, revPBE+D3 single point with band energies, 2 runs (20 atoms, 180 k-points, spin-polarised): 64 s (bands at 15 k-points) and 71 s (bands at 166 k-points) on 16 vCPUs (Intel Xeon).", "s-dftd3, D3 dispersion energies at several volumes (20 atoms): 1 s on 4 vCPUs (AMD EPYC).", "Together these used 7.0 vCPU-hours."]}}